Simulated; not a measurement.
{"formula": "BaGa4Ge3", "space_group": "P4/mmm", "property": "relaxed structure and formation energy", "method": {"name": "r²SCAN", "program": "dft", "known_error": "On alloys and other crystals with few anions or none in our tests, it missed measured formation enthalpies by 0.05 eV per atom and volumes by 1.5% on average. Its competing phases and elements may have used any of our builds. Put on one zero, their energies agreed within 0.13 meV per atom in nine of ten, but about one magnetic run in fifty ended in another state."}, "notes": ["A learned potential took the relaxation's first steps, and DFT finished it. No distortion of lower symmetry was looked for, except any that an order of spins or orbitals brings, so the crystal may be unstable against one.", "The hull is built from a list of measured and predicted phases of these elements, in the same method. Most of those were relaxed by a learned potential and then loosely by DFT, which in a few left the potential's cell as it was.", "The states at the Fermi level are averaged over about 0.1 eV.", "A label such as Ge1 counts that element's sites, in the structure's order.", "The formation energy is relative to bcc Ba, α-Ga and diamond Ge.", "Our list of phases has no other structure of this formula, so none was compared."], "structure": {"cell": {"a": 4.882, "c": 7.329}, "sites": [["Ba", "1a", 0, 0, 0], ["Ga", "4i", 0, 0.5, 0.3258], ["Ge", "1b", 0, 0, 0.5], ["Ge", "2h", 0.5, 0.5, 0.1763]], "relaxed_in": "r²SCAN", "before_relaxation": {"source": "a calculated one from the Alexandria database", "space_group": "P4/mmm", "cell": {"a": 4.927, "c": 7.469}, "sites": [["Ba", "1a", 0, 0, 0], ["Ga", "4i", 0, 0.5, 0.3246], ["Ge", "1b", 0, 0, 0.5], ["Ge", "2h", 0.5, 0.5, 0.1746]]}}, "values": {"formation_energy_eV_per_atom": -0.197, "energy_above_hull_meV_per_atom": 121, "cohesive_energy_eV_per_atom": 3.33, "band_gap_eV": 0.0, "states_at_fermi_level_per_eV_per_atom": 0.28, "unenhanced_sommerfeld_coefficient_mJ_per_K2_per_mol_of_atoms": 0.66, "density_g_per_cm3": 6.03, "volume_Å3_per_atom": 21.84, "magnetic_order": "none", "dimensions_of_bonding": 3, "is_polar": false, "nearest_neighbours_Å": {"Ga–Ga": 2.55, "Ge–Ge": 2.58, "Ga–Ge": 2.68, "Ba–Ga": 3.41}, "neighbours": {"Ba": "8 Ga at 3.41 Å and 10 Ge (2 at 3.66 and 8 at 3.69 Å)", "Ga": "1 Ga at 2.55 Å, 4 Ge (2 at 2.68 and 2 at 2.75 Å) and 2 Ba at 3.41 Å", "Ge1": "8 Ga at 2.75 Å and 2 Ba at 3.66 Å", "Ge2": "1 Ge at 2.58 Å, 4 Ga at 2.68 Å and 4 Ba at 3.69 Å"}, "lowest_mixture_of_other_formulas": [{"formula": "BaGa4", "space_group": "I4/mmm", "share_of_atoms": 0.625, "formation_energy_eV_per_atom": -0.509, "structure_is_from": "the Materials Project"}, {"formula": "Ge", "share_of_atoms": 0.375}], "energy_above_that_mixture_meV_per_atom": 121}, "notes_on_the_results": {"notes": ["No moments survive from a start with parallel spins."]}, "run_times": {"relaxation_and_ground_state": ["The learned potential PET-MAD, first guess at the structure, which DFT may not use (8 atoms): 13 s on 4 vCPUs (AMD EPYC).", "r²SCAN single point, 4 runs (8 atoms): from 5 s (245 k-points, light settings) to 17 s (490 k-points) on 4 vCPUs, summing to 41 s.", "r²SCAN relaxation (8 atoms, 216 k-points, 5 steps): 20 s on 4 vCPUs (Intel Xeon).", "r²SCAN relaxation (8 atoms, 490 k-points, 4 steps): 12 s on 16 vCPUs (Intel Xeon).", "r²SCAN single point with band energies (8 atoms, 256 k-points, bands at 144 k-points): 6 s on 16 vCPUs (Intel Xeon).", "Together these used 9.7 vCPU-minutes."]}}